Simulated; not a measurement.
{"formula": "SnV2WO8", "space_group": "Cmmm", "property": "Bader charges", "method": {"name": "r²SCAN+U (U = 1 eV on V and 3 eV on W), with Bader's analysis of the density", "program": "our DFT code", "known_error": "In our tests on over 100 crystals, our DFT code's and VASP's mean charges of an element differed by 0.01 e in the median, and by about 0.3 e at most, in perchlorates, where our DFT code's match a calculation with all the electrons."}, "notes": ["A Bader charge is not an oxidation state: in a salt it's usually smaller, and in an alloy it also counts how the atoms share the space.", "Our own script averages the atoms' charges, and gives any maximum of the density on a bond between two like atoms of a non-metal or metalloid to those atoms.", "The values leave out spin–orbit coupling.", "The remaining notes are on the crystal's structure and ground state.", "In our tests on oxides, the gap in r²SCAN with a U missed measured ones by 0.5 eV on average, and was about as often too wide as too narrow.", "r²SCAN+U can choose the wrong magnetic order, or give one to a crystal that really has none."], "values": {"mean_charges_e": {"Sn": 2.58, "V": 2.03, "W": 3.24, "O": -1.23}, "mean_basin_volumes_Å3": {"Sn": 10.1, "V": 7.9, "W": 8.5, "O": 12.3}}, "structure": {"cell": {"a": 6.482, "b": 6.604, "c": 6.205}, "sites": [["Sn", "2a", 0, 0, 0], ["V", "4l", 0, 0.5, 0.2509], ["W", "2d", 0, 0, 0.5], ["O", "4g", 0.3065, 0, 0], ["O", "4h", 0.2931, 0, 0.5], ["O", "8n", 0, 0.197, 0.269]], "relaxed_in": "r²SCAN+U (U = 1 eV on V and 3 eV on W)", "starting_structure": "a calculated one from the Alexandria database"}, "ground_state": {"method": "r²SCAN+U", "program": "our DFT code", "energy_above_hull_meV_per_atom": 63, "magnetic_order": "antiferromagnetic"}, "run_times": {"this_property": ["Our DFT code, r²SCAN+U single point with Bader charges (24 atoms, 320 k-points, spin-polarised): 46 s on 16 vCPUs (AMD EPYC)."]}}